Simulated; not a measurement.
{"formula": "PrMgNi4", "space_group": "F-43m", "property": "shifts of the vibrations at Γ with pressure", "method": {"name": "harmonic modes at Γ, from force constants by displacements in r²SCAN, in cells with 2% less and more volume, with the shape and atoms relaxed, in the same magnetic order", "program": "Our DFT code, with our own scripts for the modes and their slopes", "known_error": "In our only test on a metal, Sb, the slope was nearly twice the measured one, while in 14 insulators without moments, half of 62 measured slopes, all under 10 cm⁻¹ per GPa, were met within 0.4."}, "notes": ["A Grüneisen parameter is −d ln ν/d ln V, and a slope is that times the frequency over the bulk modulus, both at zero pressure and 0 K.", "In our tests, two codes' Grüneisen parameters differed by up to 0.15 for lines above 170 cm⁻¹, and mostly by up to 0.4 for those from 90 to 150, and none under 90 was compared. For a line near 90 cm⁻¹ that pressure softens fast, they were −5.9 and −4.4.", "In our tests on 20 non-magnetic metals in r²SCAN, 1.5 times the k-points along each axis changed the highest line's Grüneisen parameter by 3% or less in 18, and by 10 and 14% in the other two.", "The k-points can move a metal's low modes far: in our tests a denser mesh raised one by half in one metal, and made a large imaginary one real in another.", "Our tests of these vibrations against measurement had no crystal with a partly filled 4f shell in the core.", "The remaining notes are on the crystal's structure and ground state.", "Pr is calculated as trivalent, with its 4f electrons held in the core, so their moment and levels are left out. Its PAW file is pslibrary's, regenerated with an added f projector that was set by agreement with VASP."], "caution": "Some of these results are doubtful; see the notes after them.", "values": {"highest_mode_slope_cm-1_per_GPa": 5.7, "highest_mode_gruneisen_parameter": 2.63, "least_gruneisen_parameter_of_modes_from_50_cm-1": 0.4, "modes": [{"frequency_cm-1": 138, "symmetry": "T2", "allowed_in": "Raman and infrared", "gruneisen_parameter": 1.8, "slope_cm-1_per_GPa": 2.0, "kinetic_energy_and_motion": "Ni 47%, Pr 46%"}, {"frequency_cm-1": 147, "symmetry": "T1", "allowed_in": "neither Raman nor infrared", "gruneisen_parameter": 0.4, "slope_cm-1_per_GPa": 0.5, "kinetic_energy_and_motion": "Ni 100%"}, {"frequency_cm-1": 185, "symmetry": "E", "allowed_in": "Raman", "gruneisen_parameter": 1.98, "slope_cm-1_per_GPa": 3.0, "kinetic_energy_and_motion": "Ni 100%"}, {"frequency_cm-1": 218, "symmetry": "T2", "allowed_in": "Raman and infrared", "gruneisen_parameter": 2.32, "slope_cm-1_per_GPa": 4.1, "kinetic_energy_and_motion": "Ni 95%"}, {"frequency_cm-1": 240, "symmetry": "T2", "allowed_in": "Raman and infrared", "gruneisen_parameter": 1.33, "slope_cm-1_per_GPa": 2.6, "kinetic_energy_and_motion": "Mg 86%"}, {"frequency_cm-1": 266, "symmetry": "A1", "allowed_in": "Raman", "gruneisen_parameter": 2.63, "slope_cm-1_per_GPa": 5.7, "kinetic_energy_and_motion": "Ni 100%"}], "bulk_modulus_GPa": 123}, "structure": {"cell": {"a": 7.058}, "sites": [["Pr", "4a", 0, 0, 0], ["Mg", "4c", 0.25, 0.25, 0.25], ["Ni", "16e", 0.6231, 0.6231, 0.6231]], "relaxed_in": "r²SCAN", "starting_structure": "a calculated one from the Materials Project"}, "ground_state": {"method": "r²SCAN", "program": "our DFT code", "energy_above_hull_meV_per_atom": 0, "magnetic_order_without_4f_moments": "ferromagnetic", "kind_of_order_is_decided_in_this_method": false}, "notes_on_the_results": {"notes": ["If it's really a metal, free electrons largely hide the infrared lines.", "A separate calculation of its harmonic spectrum, by frozen waves, found no imaginary mode at its own wavevectors.", "The remaining notes are on the crystal's structure and ground state.", "The magnetic order is undecided, since the lowest states are too close to rank with confidence. DFT often gives a metal weak moments, outside its 4f shells, that the real one lacks, so this one's may not be real. In the real crystal, ordered 4f spins can induce such weak moments, and set their order."]}, "run_times": {"this_property": ["Our DFT code, r²SCAN relaxation in a fixed cell, 3 runs (6 atoms, 1,024 k-points, spin-polarised): from 9 s (1 step) to 14 s (3 steps) on 16 vCPUs (AMD EPYC), summing to 37 s.", "Our DFT code, r²SCAN finite-difference Γ-point phonons with their ground state, 3 runs (6 atoms, 1,024 k-points, spin-polarised): 1.7 to 2.6 min each on 16 vCPUs (Intel Xeon), summing to 6.7 min.", "Together these used 1.9 vCPU-hours."]}}